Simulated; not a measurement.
{"formula": "Cu3MoS4", "space_group": "P-43m", "property": "optical response and colour of a metal", "method": {"name": "r²SCAN", "program": "dft", "known_error": "In our tests on 21 metals, its reflectance near 633 nm missed the measured one by 4 percentage points in the median, but by 19 to 28 in copper, TiN and AuAl₂, and in an earlier test by 38 in VN."}, "notes": ["The spectrum is that of independent particles, without local fields or spin–orbit coupling. The free electrons' damping isn't calculated, but taken as 0.1 eV. The transitions between bands are smeared by 0.1 eV, and their lifetimes, which would smooth peaks and dips, are left out.", "A reflectance is a flat surface's at normal incidence, and the colour is that of its mirror reflection in daylight. They and ε are means over polarisations. The film is free-standing and has that mean ε, and the sunlight is AM1.5G. The sphere is far smaller than the wavelength, and a value for a range is a mean over photon energy. The dip is the lowest clear local minimum from 390 to 750 nm, and its place is only rough.", "r²SCAN puts the filled d bands of Cu too high, so any transitions from them begin too low, in a true metal by some tenths of an eV. These are the figures of the magnetic order that is given, and can change much with that order. The plasma energy and colour can be far off if the moments are false.", "The lowest plasmon is taken as the first energy at which ε₁ rises through zero with an ε₂ under 2, or under 5 if that zero is sharp. The strongest peak of energy loss can lie far higher.", "The remaining notes are on the crystal's structure and ground state.", "r²SCAN can give a metal moments that are too large, or that the real one lacks, and can choose the wrong order."], "caution": "The crystal's structure or ground state is in some doubt; see the notes after the results.", "structure": {"cell": {"a": 5.452}, "sites": [["Cu", "3c", 0, 0.5, 0.5], ["Mo", "1b", 0.5, 0.5, 0.5], ["S", "4e", 0.2584, 0.2584, 0.2584]], "relaxed_in": "r²SCAN", "starting_structure": "a calculated one, made by putting other elements into a structure from the Materials Project or the Crystallography Open Database and relaxing it with the learned potential PET-OMat"}, "values": {"unscreened_plasma_energy_of_free_electrons_eV": 0.95, "lowest_plasmon_eV": 0.42, "interband_onset_eV": null, "width_of_clear_window_above_plasmon_eV": 0.0, "reflectance_percent": {"450 nm": 38, "550 nm": 30, "633 nm": 25, "650 nm": 28}, "permittivity_at_633_nm": {"ε1": 7.9, "ε2": 3.6}, "dip_in_reflectance": {"wavelength_nm": 610, "reflectance_percent": 23}, "interband_ε2": {"0.5 eV": 3.0, "0.75 eV": 3.9, "1 eV": 1.1, "1.25 eV": 0.32, "1.5 eV": 0.09, "2 eV": 2.6, "3 eV": 8.3, "5 eV": 2.9}, "colour_CIELAB": {"L*": 61, "a*": -4, "b*": -10, "C*": 11}, "sunlight_absorbed_by_an_opaque_piece_percent": 73, "daylight_through_a_10_nm_film_percent": 63, "absorption_of_a_small_sphere_in_water_um2_per_um3": {"400 to 700 nm": 7.1, "700 to 1350 nm": 0.8}, "mean_interband_ε2_from_800_to_2500_nm": 1.9}, "ground_state": {"method": "r²SCAN", "program": "dft", "energy_above_hull_meV_per_atom": 83, "magnetic_order": "ferromagnetic"}, "notes_on_the_results": {"notes": ["With the transitions between bands, the lowest plasmon lies at 0.42 eV, where the mean ε₁ rises through zero and ε₂, with the free electrons' part, is 2.5. With such a loss a zero counts only if its width is under a fifth of its energy, and this one's width is 0.06 eV, which depends on the assumed damping.", "Up to 8 eV, the mean ε₂ of the transitions between bands has 5 peaks, of which the lowest in energy and the most prominent are 6.2 at 0.6 eV, 11 at 2.8 eV, 12 at 3.4 eV and 7.5 at 6.3 eV. It is already over 1 at 0.3 eV, the lowest energy that is looked at, so no onset is given. But it falls under 1 higher up. Counting only energies below 5 eV, it stays there longest from 1.03 eV, and that stretch ends at 1.67 eV. It is over 1 at the plasmon, so no clear window, in which it would stay under 1, opens there.", "Between 0.5 and 5 eV, a small sphere of it in water absorbs with its most prominent peak at 3.76 eV, where its cross-section for each volume is 46 μm² per μm³ and ε is 0.59 + 5.9i. The sphere's plasmon needs ε₁ near −3.5 and a small ε₂.", "The remaining notes are on the crystal's structure and ground state.", "The Mo ions lie on a symmetry axis and, by a rough count from the net moment, may have their d level partly filled. Uniform strains that split it led to no clearly lower state, but no run started from a Jahn–Teller distortion that alternates from ion to ion. So r²SCAN could have missed a gap that needs such a distortion, or an order of the orbitals or charges."]}, "run_times": {"this_property": ["r²SCAN single point with independent-particle optics (8 atoms, 1,024 k-points, 52 empty bands, spin-polarised): 12 min on 4 vCPUs (AMD EPYC)."]}}